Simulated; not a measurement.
{"formula": "Ca3Th2HfAs6", "space_group": "C2/m", "property": "orbital make-up of the electronic states", "method": {"name": "r²SCAN+rVV10, with Löwdin's projections of the states", "program": "our DFT code", "known_error": "In our tests on 61 crystals, our DFT code and VASP agreed within 0.05 eV on a centre and 1 point on a share nine times in ten, but another choice of orbitals often changes a share by 10 to 60% of itself, and typically moves a centre by 0.1 eV, or by 0.3 for an early metal's d and 0.7 for a metal's p."}, "notes": ["Our DFT code projects the states on free atoms' orbitals, made orthogonal by Löwdin's method, and our own script averages over energy, so counts and shares are approximate.", "A shell's centre is the mean energy of the middle 80% of its filled states, over all its element's atoms, and its marks are the means around their 10% and 90% points. Its count includes its share of the bonds, so a formally empty shell has one too.", "Energies are from the valence-band top, and states are counted down to −12 eV, or −17 for Th 6d, Hf 5d, As 4s and As 4p. A shell may have gaps between its marks, so its centre is a mean and needn't be a level. Weight in a distant band can pull a mark far out, and the centre too.", "The shares of the highest filled and the lowest empty state are means over any states that are degenerate with them. Those within 0.3 eV can differ, since a flatter band nearby can outweigh that state.", "In reality the 5f states of Th are much changed by spin–orbit coupling and by correlation, which are left out, so their figures are only a rough guide.", "The rest of the states lies in shells that aren't named, such as most elements' outer s, or in no orbital, as between the atoms. Most metals' empty p shells aren't projected on, so their neighbours' counts and shares take in part of that weight.", "The empty d shell of Ca is projected on for the shares, and not for the counts.", "The d shells of Ca and Th are wide enough to take in part of the neighbours' states, so their weight in the filled states can be too high.", "The f shell of Th is empty in the free atom, so its count is mixed in from other states, and its weight in the filled states depends much on the projection.", "r²SCAN puts the empty f levels of Th too low, so their share of the lowest empty states can be too high.", "The remaining notes are on the crystal's structure and ground state.", "With spin–orbit coupling a gap in r²SCAN+rVV10 is usually too narrow, so it needn't be nearer the real one than the gap without."], "caution": "The crystal's structure or ground state is in some doubt; see the notes after the results.", "values": {"filled_shells": {"Th 6d": {"electrons_per_atom": 2.5, "centre_eV": null, "lower_mark_eV": null, "upper_mark_eV": -1.2}, "Th 5f": {"electrons_per_atom": 0.6, "centre_eV": -1.28, "lower_mark_eV": -4.6, "upper_mark_eV": -0.5}, "Hf 5d": {"electrons_per_atom": 2.6, "centre_eV": null, "lower_mark_eV": null, "upper_mark_eV": -1.3}, "As 4s": {"electrons_per_atom": 1.6, "centre_eV": -9.96, "lower_mark_eV": -10.5, "upper_mark_eV": -8.6}, "As 4p": {"electrons_per_atom": 4.2, "centre_eV": -1.93, "lower_mark_eV": -3.4, "upper_mark_eV": -0.7}}, "shares_within_0.3_eV_of_the_valence_band_top_percent": {"As 4p": 72, "Th 5f": 18, "Ca 3d": 4, "Th 6d": 3, "Hf 5d": 1, "the rest": 2}, "shares_within_0.3_eV_of_the_conduction_band_bottom_percent": {"Th 6d": 36, "Ca 3d": 27, "Hf 5d": 18, "As 4p": 11, "Th 5f": 3, "the rest": 5}, "shares_of_the_highest_filled_state_percent": {"As 4p": 75, "Th 5f": 23, "the rest": 2}, "shares_of_the_lowest_empty_state_percent": {"Th 6d": 39, "Ca 3d": 31, "Hf 5d": 20, "As 4p": 5, "the rest": 4}}, "structure": {"cell": {"a": 7.217, "b": 12.503, "c": 7.249, "beta": 109.49}, "sites": [["Ca", "2a", 0, 0, 0], ["Ca", "4g", 0, 0.3305, 0], ["Th", "4h", 0, 0.1661, 0.5], ["Hf", "2d", 0, 0.5, 0.5], ["As", "4i", 0.2635, 0, 0.7355], ["As", "8j", 0.2365, 0.3418, 0.7355]], "relaxed_in": "r²SCAN+rVV10", "starting_structure": "a calculated one from the Alexandria database"}, "ground_state": {"method": "r²SCAN+rVV10", "program": "our DFT code", "energy_above_hull_meV_per_atom": 28, "magnetic_order": "none"}, "notes_on_the_results": {"notes": ["Part of Th 6d lies far down, among the s bands, which pull its lower mark down to −9.8 eV, and can pull its centre too, which comes out at −3.06 eV, so neither is given as a value.", "Part of Hf 5d lies far down, among the s bands, which pull its lower mark down to −7.9 eV, and can pull its centre too, which comes out at −2.59 eV, so neither is given as a value.", "These states are calculated without spin–orbit coupling, which would split Hf 5d, Th 5f and Th 6d, and could mix or swap the make-up of the band edges.", "The remaining notes are on the crystal's structure and ground state.", "In r²SCAN+rVV10, a gap as narrow as this crystal's is often half the real one, or less."]}, "run_times": {"this_property": ["Our DFT code, r²SCAN+rVV10 single point with density of states, 2 runs (12 atoms, 5×5×5 k-mesh, 800-point k-mesh for the density of states): 78 to 89 s each on 16 vCPUs (Intel Xeon).", "Of these, the runs added for the analysis of the shells (methods run: r²SCAN+rVV10) used 24 vCPU-minutes.", "Of these, the runs added for the analysis of the band edges (methods run: r²SCAN+rVV10) used 21 vCPU-minutes.", "A calculation may also rest on runs that weren't added for it."]}}